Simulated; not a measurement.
{"formula": "SrZrGe2O7", "space_group": "C2", "property": "large polarons", "method": {"name": "r²SCAN, by Fröhlich's model and Feynman's solution of it, from the band masses, the Born charges and the vibrations at Γ", "program": "dft", "known_error": "In our tests on six simple semiconductors and halides, the electrons' coupling lay within 20% of the value that follows from measurements in five (listed by Devreese, arXiv:cond-mat/0004497) and was half of it in CuCl (whose measured phonon we took from memory), and holes, edges of d or f bands and compounds of Pb, Bi or Po weren't tested."}, "notes": ["Masses are in electron masses, at the polar phonons' energy from each band edge, and α is the Fröhlich coupling. The model leaves out short-range forces, which can trap a carrier whatever its α.", "Here k is in the reciprocal vectors of the cell that is given.", "The remaining notes are on the crystal's structure and ground state.", "The gap in r²SCAN is typically 20 to 30% too narrow, by our tests."], "values": {"electron_frohlich_coupling": 2.38, "electron_polaron_binding_meV": 147, "electron_polaron_mass_m_e": 0.82, "hole_frohlich_coupling": 6.02, "hole_polaron_binding_meV": null, "hole_polaron_mass_m_e": null, "mean_longitudinal_polar_phonon_meV": 60}, "structure": {"cell": {"a": 7.211, "b": 8.888, "c": 4.859, "beta": 100.09}, "sites": [["Sr", "2a", 0, 0, 0], ["Zr", "2a", 0, 0.5952, 0], ["Ge", "4c", 0.2166, 0.2725, 0.4275], ["O", "2b", 0, 0.1961, 0.5], ["O", "4c", 0.1225, 0.7788, 0.2642], ["O", "4c", 0.1776, 0.4395, 0.2353], ["O", "4c", 0.2182, 0.6301, 0.7848]], "relaxed_in": "r²SCAN", "starting_structure": "a calculated one from the Open Quantum Materials Database"}, "ground_state": {"method": "r²SCAN", "program": "dft", "energy_above_hull_meV_per_atom": 12, "magnetic_order": "none"}, "notes_on_the_results": {"notes": ["ε∞ is 3.43 and ε₀ is 12.7, and 1/ε∞ − 1/ε₀, as a mean over directions, is 0.211. The longitudinal polar modes that screen most lie between 28 and 109 meV. One mean stands for them only roughly.", "Electrons, at Γ: the conductivity mass is 0.51, and α uses ⟨√m⟩² = 0.50. Summed over the polar modes, α is 2.38, and with a mean phonon of 60 meV the length √(ħ/2mω) is 11.3 Å. The polaron is bound by 147 meV, and its mass is 0.82.", "Holes, at Γ: the conductivity mass is 3.1, and α uses ⟨√m⟩² = 3.5. Summed over the polar modes, α is 6.02, and with a mean phonon of 62 meV the length √(ħ/2mω) is 4.2 Å. The polaron is bound by 416 meV, and its mass is 39. With the band's anisotropy, the coupling adds to the polaron's mass, to first order, as α = 8.49 would in a round band. By direction and band, the masses run from about 0.98 to 11 or more, so one mass stands for them only roughly. The polaron's binding and mass count as no value, since so strongly coupled a carrier may well trap itself and hop, which a large polaron's model doesn't describe. Another valley at a point near k = (0.68, 0, −0.34), 0.13 eV further from the gap, is left out.", "Each band within 0.12 eV of an edge is calculated out to 0.4 Å⁻¹ from it, and interpolated smoothly between the calculated directions. The conductivity mass is from the carriers' mean squared speed in those bands, by Boltzmann's weights. Their kT is set to two fifths of the phonons' energy, so that a parabolic band's current would be carried at that energy.", "For the coupling and the range of masses, a band is taken as a parabola in each direction, which understates α and the polaron's mass where it flattens further out. Where it doesn't reach the phonons' energy, the parabola is fitted where it comes nearest to that, and is rough. In the coupling, a split-off band counts by its Boltzmann factor at 300 K, or is left out if it's over 0.04 eV away and flat in some direction. A polaron's mass is the conductivity mass times the factor that Feynman's whole solution gives for the ellipsoid that best fits its band."]}, "run_times": {"this_property": ["r²SCAN DFPT Γ-point phonons, permittivity and Born charges with their ground state (11 atoms, 64 k-points, further k-points of its own for the field's response): 27 s on 16 vCPUs (AMD EPYC).", "r²SCAN single point with band energies, 4 runs (11 atoms, 64 k-points): from 9 s (bands at 10 k-points) to 28 s (bands at 105 k-points) on 4 vCPUs (AMD EPYC), summing to 60 s.", "Together these used 11 vCPU-minutes."]}}